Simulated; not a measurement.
{"formula": "Ge7Si9", "space_group": "P1", "property": "spin–orbit splittings at the band edges", "method": {"name": "r²SCAN with spin–orbit coupling", "program": "dft", "known_error": "In our tests on 11 semiconductors with no atom heavier than tellurium, r²SCAN's split-off energies were typically 5% under the measured ones (in Carrier and Wei, arXiv:cond-mat/0403409), while its gaps are usually too narrow, and its spin splittings have had only one test against measurement (Sakano et al., arXiv:1205.3005)."}, "notes": ["The bands, and so the gap, were made self-consistent with spin–orbit coupling, with no atom moved.", "Coordinates of k are in the reciprocal axes of the conventional cell."], "caution": "Some of these results are doubtful; see the notes after them.", "values": {"r²SCAN_gap_without_the_coupling_eV": 0.7, "r²SCAN_gap_with_the_coupling_eV": 0.66, "valence_top_at": "Γ", "conduction_bottom_at": "near k = (0.17, 0, 0)", "valence_spin_splitting_meV": 0, "valence_spin_splitting_coefficient_α_eV_Å": "under 0.05", "conduction_spin_splitting_meV": 0}, "structure": {"cell": {"a": 5.534, "b": 7.826, "c": 15.661, "alpha": 90, "beta": 90.01, "gamma": 90.01}, "sites": [["Ge", "1a", 0, 0, 0], ["Ge", "1a", -0.0006, 0.0019, 0.4973], ["Ge", "1a", 0.237, 0.494, 0.8713], ["Ge", "1a", 0.2389, 0.4929, 0.3722], ["Ge", "1a", 0.2396, 0.4938, 0.1248], ["Ge", "1a", 0.2414, 0.496, 0.622], ["Ge", "1a", 0.2481, 0.001, 0.8713], ["Ge", "1a", 0.4939, 0.7503, 0.1257], ["Ge", "1a", 0.4915, 0.7506, 0.3711], ["Ge", "1a", 0.4982, 0.7458, 0.87], ["Ge", "1a", 0.7371, 0.2505, 0.9983], ["Ge", "1a", 0.7436, 0.7462, 0.4991], ["Ge", "1a", 0.7485, 0.7449, 0.9983], ["Ge", "1a", 0.9903, 0.9987, 0.7445], ["Si", "1a", 0.2441, 0.0021, 0.3708], ["Si", "1a", 0.2446, 0.0013, 0.1263], ["Si", "1a", 0.2518, 0.9991, 0.622], ["Si", "1a", 0.491, 0.7489, 0.6234], ["Si", "1a", 0.4927, 0.2452, 0.1258], ["Si", "1a", 0.4964, 0.2449, 0.3727], ["Si", "1a", 0.4963, 0.2463, 0.622], ["Si", "1a", 0.497, 0.2494, 0.8699], ["Si", "1a", 0.7398, 0.2489, 0.4976], ["Si", "1a", 0.74, 0.2506, 0.7458], ["Si", "1a", 0.7417, 0.2463, 0.2486], ["Si", "1a", 0.7439, 0.7447, 0.7443], ["Si", "1a", 0.7515, 0.749, 0.2488], ["Si", "1a", 0.984, 0.4956, 0.2483], ["Si", "1a", 0.986, 0.4966, 0.7459], ["Si", "1a", 0.9885, 0.4937, 0.4974], ["Si", "1a", 0.994, 0, 0.2485], ["Si", "1a", 0.9952, 0.4954, 0.9986]], "relaxed_in": "r²SCAN", "starting_structure": "a calculated one from the Open Quantum Materials Database"}, "ground_state": {"method": "r²SCAN", "program": "dft", "energy_above_hull_meV_per_atom": 8, "magnetic_order": "none"}, "notes_on_the_results": {"notes": ["Without the coupling, the valence edge at Γ has three levels within 53 meV. With it, the second pair of levels there lies 34 meV lower than the first, and the third 180 meV lower. The closest fit to one threefold level has a split-off energy of 159 meV. That doesn't count as a value, since without the coupling another level lies only 264 meV beyond them, and may be among those pairs.", "Without the coupling, the conduction edge isn't a threefold level that lies clear of the other bands, so it gets no split-off energy.", "Spins at the valence edge: the band's two branches lie within 1 meV of each other. Near Γ they have no splitting that is linear in k, or one with a coefficient under 0.05 eV Å. The fit gives about 0.009, which is too small to be resolved here.", "Spins at the conduction edge: the band's two branches lie within 1 meV of each other. The edge lies 0.189 Å⁻¹ from Γ, where time reversal makes them meet, and 63 meV lower than the band there. That is more than the splitting, so the edge has been moved by something else, and no linear coefficient describes it.", "The remaining notes are on the crystal's structure and ground state.", "At its size, the gap in r²SCAN is typically 20 to 40% too narrow, by our tests, and can be under half the real one."]}, "run_times": {"this_property": ["r²SCAN+SOC single point with band energies (32 atoms, 24 k-points, with a search for the band edges over many further k-points): 3.6 min on 16 vCPUs (AMD EPYC)."]}}